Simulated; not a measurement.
{"formula": "K2SiO3", "space_group": "P2_1/c", "property": "relaxed structure and ground state", "method": {"name": "SCAN", "program": "VASP 6.6.1", "in_general": "The crystal is relaxed with density functional theory in VASP, a plane-wave PAW code, using SCAN, a meta-GGA functional, with spin. DFT starts from a learned potential's guess (PET-MAD or PET-OMat) where that lies near the starting structure, and from the starting structure too where the guess goes far. A few collinear magnetic orders are tried wherever a moment survives, and the relaxation keeps the starting symmetry unless such an order lowers it. All this is at 0 K, for perfectly ordered crystals, without zero-point energy, spin–orbit coupling, a Hubbard U or long-range dispersion forces. VASP gives the energies, forces and stresses, and our own optimiser moves the atoms and the cell, with the stress corrected for the finite cutoff."}, "values": {"volume_Å3_per_atom": 16.49, "density_g_per_cm3": 2.59, "formation_energy_eV_per_atom": -2.558, "band_gap_eV": 4.52, "least_direct_gap_eV": 4.52, "magnetic_order": "none"}, "structure": {"cell": {"a": 6.238, "b": 12.709, "c": 15.679, "beta": 107.25}, "sites": [["K", "4e", 0.0242, 0.1148, 0.4184], ["K", "4e", 0.1133, 0.117, 0.8602], ["K", "4e", 0.1117, 0.6992, 0.3012], ["K", "4e", 0.2702, 0.5852, 0.5288], ["K", "4e", 0.3408, 0.5048, 0.7788], ["K", "4e", 0.421, 0.6412, 0.9981], ["Si", "4e", 0.176, 0.1178, 0.6357], ["Si", "4e", 0.2752, 0.1515, 0.1013], ["Si", "4e", 0.4723, 0.2457, 0.286], ["O", "4e", 0.0602, 0.5846, 0.852], ["O", "4e", 0.1011, 0.0637, 0.1134], ["O", "4e", 0.1364, 0.234, 0.5827], ["O", "4e", 0.2727, 0.7313, 0.6581], ["O", "4e", 0.2892, 0.0381, 0.5826], ["O", "4e", 0.3098, 0.1952, 0.3372], ["O", "4e", 0.3533, 0.1429, 0.7369], ["O", "4e", 0.3954, 0.1299, 0.0267], ["O", "4e", 0.473, 0.1693, 0.1992]], "relaxed_in": "SCAN", "starting_structure": "a measured one from the Crystallography Open Database", "before_relaxation": {"space_group": "P2_1/c", "cell": {"a": 6.27, "b": 12.808, "c": 15.788, "beta": 107.47}, "sites": [["K", "4e", 0.0203, 0.1136, 0.4194], ["K", "4e", 0.1092, 0.1185, 0.8619], ["K", "4e", 0.1189, 0.6938, 0.3005], ["K", "4e", 0.2738, 0.5856, 0.5283], ["K", "4e", 0.3442, 0.5062, 0.7802], ["K", "4e", 0.4253, 0.645, 0.9961], ["Si", "4e", 0.1718, 0.1206, 0.6372], ["Si", "4e", 0.2729, 0.1506, 0.1034], ["Si", "4e", 0.467, 0.245, 0.2875], ["O", "4e", 0.0604, 0.5869, 0.8501], ["O", "4e", 0.1018, 0.0627, 0.1131], ["O", "4e", 0.1327, 0.2363, 0.5846], ["O", "4e", 0.28, 0.7324, 0.655], ["O", "4e", 0.2825, 0.0426, 0.5838], ["O", "4e", 0.3049, 0.1966, 0.3375], ["O", "4e", 0.3492, 0.1441, 0.7373], ["O", "4e", 0.3991, 0.1306, 0.0325], ["O", "4e", 0.4681, 0.1689, 0.2026]]}}, "measured": ["Measured at an unlisted temperature: a = 6.270 Å, b = 12.808 Å, c = 15.788 Å and β = 107.47° (Revue de Chimie Minerale 18, 593, 1981; COD 1530995). The relaxed volume is 1.8% smaller. In the measured cell, the relaxed fractional coordinates put every atom within 0.09 Å of its measured place."], "notes_on_the_results": {"notes": ["Relaxed K₂SiO₃: space group P2_1/c, 72 atoms in the primitive cell, 16.49 Å³ per atom, 2.59 g/cm³", "Neighbours: K1 has 6 O at 2.68 to 2.89 Å. K2 has 6 O (5 at 2.69 to 2.79 and 1 at 3.21 Å). K3 has 6 O at 2.62 to 2.91 Å [1 more O at 3.43 Å]. K4 has 5 O at 2.55 to 2.85 Å [1 more O at 3.48 Å]. K5 has 6 O at 2.57 to 2.78 Å [1 more O at 3.40 Å]. K6 has 6 O at 2.72 to 3.34 Å and 2 K at 3.33 and 3.42 Å [2 more O at 3.53 to 3.56 Å]. Si1, Si2 and Si3 have 4 O at 1.59 to 1.68 Å [SiO₄ tetrahedron, angles 103 to 118°]. O1, O5 and O6 have 1 Si at 1.60 Å and 5 K at 2.57 to 3.21 Å. O2 has 1 Si at 1.61 Å and 5 K at 2.70 to 2.75 Å. O3, O7 and O9 have 2 Si at 1.67 to 1.68 Å (130 to 133° apart) and 2 K at 2.62 to 2.89 Å. O4 has 1 Si at 1.60 Å and 6 K (4 at 2.72 to 2.86 and 2 at 3.34 to 3.40 Å). O8 has 1 Si at 1.59 Å and 4 K (3 at 2.55 to 2.85 and 1 at 3.19 Å). The shortest Si–Si distance is 3.04 Å and K–Si 3.21 Å.", "Formation energy: −2.558 eV per atom, from bcc K (space group Im-3m), Si (space group Fd-3m) and O₂ molecules.", "Magnetism: no moments survive from a start with parallel spins.", "Band gap (SCAN): 4.52 eV, direct, at Γ. The valence bands are as high at the zone-boundary point k = (0, 0.5, 0.5), to within 0.01 eV. Here k is in the reciprocal axes of the conventional cell."]}, "run_times": {"this_calculation": ["The learned potential PET-MAD, first guess at the structure, which DFT may not use (72 atoms): 20 s on 4 vCPUs (AMD EPYC).", "VASP, SCAN single point, 2 runs (72 atoms): 18 min (4 k-points, spin-polarised, light settings) and 35 min (20 k-points) on 16 vCPUs.", "The learned potential PET-OMat, finite-difference Hessian to precondition DFT's relaxation, 2 runs (72 atoms): 24 to 30 s each on 4 vCPUs.", "VASP, SCAN relaxation, unconverged (72 atoms, 4 k-points, 26 steps): 3.3 h on 16 vCPUs (AMD EPYC).", "VASP, SCAN relaxation (72 atoms, 4 k-points, 21 steps): 3.0 h on 16 vCPUs (AMD EPYC).", "VASP, SCAN single point with band energies (72 atoms, 8 k-points, bands at 57 k-points): 2.9 h on 16 vCPUs (AMD EPYC).", "Together these used 161 vCPU-hours."]}}